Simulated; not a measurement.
{"formula": "V2Ir3Pt", "space_group": "Cmmm", "property": "optical response and colour of a metal", "method": {"name": "r²SCAN", "program": "dft", "known_error": "In our tests on 21 metals, its reflectance near 633 nm missed the measured one by 4 percentage points in the median, but by 19 to 28 in copper, TiN and AuAl₂, and in an earlier test by 38 in VN."}, "notes": ["The spectrum is that of independent particles, without local fields or spin–orbit coupling. The free electrons' damping isn't calculated, but taken as 0.1 eV. The transitions between bands are smeared by 0.1 eV, and their lifetimes, which would smooth peaks and dips, are left out.", "A reflectance is a flat surface's at normal incidence, and the colour is that of its mirror reflection in daylight. They and ε are means over polarisations. The film is free-standing and has that mean ε, and the sunlight is AM1.5G. The sphere is far smaller than the wavelength, and a value for a range is a mean over photon energy.", "These are the figures of the magnetic order that is given, and can change much with that order. The plasma energy and colour can be far off if the moments are false.", "The lowest plasmon is taken as the first energy at which ε₁ rises through zero with an ε₂ under 2, or under 5 if that zero is sharp.", "The remaining notes are on the crystal's structure and ground state.", "r²SCAN can give a metal moments that are too large, or that the real one lacks, and can choose the wrong order."], "structure": {"cell": {"a": 3.865, "b": 11.608, "c": 3.741}, "sites": [["V", "4i", 0, 0.3344, 0], ["Ir", "2c", 0.5, 0, 0.5], ["Ir", "4j", 0, 0.1688, 0.5], ["Pt", "2a", 0, 0, 0]], "relaxed_in": "r²SCAN", "starting_structure": "a calculated one from the Alexandria database"}, "values": {"unscreened_plasma_energy_of_free_electrons_eV": 4.55, "least_unscreened_plasma_energy_over_polarisations_eV": 4.18, "polarisation_of_plasmon_and_onset": "along a", "lowest_plasmon_eV": null, "interband_onset_eV": null, "reflectance_percent": {"450 nm": 68, "550 nm": 65, "633 nm": 65, "650 nm": 65}, "permittivity_at_633_nm": {"ε1": 1.4, "ε2": 45}, "interband_ε2": {"0.5 eV": 86, "0.75 eV": 66, "1 eV": 55, "1.25 eV": 54, "1.5 eV": 52, "2 eV": 44, "3 eV": 28, "5 eV": 8.9}, "colour_CIELAB": {"L*": 85, "a*": 1, "b*": -2, "C*": 2}, "sunlight_absorbed_by_an_opaque_piece_percent": 33, "daylight_through_a_10_nm_film_percent": 9, "width_of_hyperbolic_range_eV": 0.0, "absorption_of_a_small_sphere_in_water_um2_per_um3": {"400 to 700 nm": 7.0, "700 to 1350 nm": 2.6}, "mean_interband_ε2_from_800_to_2500_nm": 60}, "ground_state": {"method": "r²SCAN", "program": "dft", "energy_above_hull_meV_per_atom": 75, "magnetic_order": "ferromagnetic"}, "notes_on_the_results": {"notes": ["The free electrons' plasma energy is 4.55 eV (5.0 along a, 4.2 along b and 4.4 along c). The plasmon is given for light polarised along a, where the crystal conducts best. That polarisation's ε₁ first rises through zero at 0.96 eV, but with an ε₂ of 53 that is too damped to count as a plasmon. That polarisation has no plasmon up to 24 eV.", "For light polarised along a, the ε₂ of the transitions between bands is already over 1 at 0.3 eV, the lowest energy that is looked at, so no onset is given.", "At 633 nm, by axis, ε is −0.27 + 40i along a, −3.5 + 45i along b and 8.0 + 49i along c. Depending on the polarisation, it reflects 64% along a, 67% along b and 65% along c, a contrast of 2 points by the unrounded values.", "The absorption of a small sphere of it in water has no strong, clear peak between 0.5 and 5 eV, but rises to 49 μm² per μm³ by 5 eV. The sphere's plasmon needs ε₁ near −3.5 and a small ε₂.", "From 1.67 eV to 2.14 eV, ε₁ is negative for one polarisation and positive for another, and that is the widest of several such stretches. But to count as hyperbolic it has to be larger in size than ε₂ in both, and no such range is 0.05 eV wide. Within that stretch it comes nearest at 1.96 eV, where ε is −0.27 + 40i along a, −3.5 + 44i along b and 7.9 + 49i along c."]}, "run_times": {"this_property": ["r²SCAN single point with independent-particle optics (6 atoms, 1,080 k-points, 540-point k-mesh for the optics, 107 bands, k·p interpolation between the k-points, spin-polarised): 4.4 min on 4 vCPUs (Intel Xeon)."]}}